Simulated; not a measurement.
{"formula": "Ce3CuSnS7", "space_group": "P6_3", "property": "magnetic ground state among collinear orders", "method": {"name": "r²SCAN", "program": "dft", "known_error": "On compounds of Ce, Yb and the actinides in our tests, it told rightly whether a magnet has a net moment or is an antiferromagnet in 29 of 41, and gave moments to 30 of 43 that have no magnetic order."}, "notes": ["The moments are spins alone, and a site's is that within a sphere whose radius is about 0.4 of its atom's shortest bond.", "The values with spin–orbit coupling rest on a further run, with no atom moved and the spins started along c. All the others leave it out. A small change in Ce's spin doesn't show that the coupling matters little.", "r²SCAN leaves the 4f electron of trivalent Ce at the Fermi level, which can make an insulator a metal. A partly filled 4f shell has several states in r²SCAN, and a calculation can end in one that is up to 0.1 eV per atom above the lowest.", "The moment on Ce is the spin alone, without the orbital moment, which opposes the spin and is usually larger."], "caution": "Some of these results are doubtful; see the notes after them.", "structure": {"cell": {"a": 10.198, "c": 6.165}, "sites": [["Ce", "6c", 0.1392, 0.3579, 0], ["Cu", "2a", 0, 0, 0.0661], ["Sn", "2b", "1/3", "2/3", 0.4273], ["S", "2b", "1/3", "2/3", 0.8114], ["S", "6c", 0.089, 0.5713, 0.261], ["S", "6c", 0.0998, 0.2509, 0.5462]], "relaxed_in": "r²SCAN", "starting_structure": "a calculated one from the Materials Project"}, "values": {"magnetic_order": "ferromagnetic", "kind_of_order_is_decided_in_this_method": false, "net_moment_μB_per_formula_unit": 3.0, "magnetisation_T": 0.13, "site_moments_μB": {"Ce": 0.99}, "with_spin_orbit": {"sizes_of_spin_moments_μB": {"Ce": 0.98}, "net_spin_moment_μB_per_formula_unit": 2.97}, "without_it_on_the_same_k_points": {"sizes_of_spin_moments_μB": {"Ce": 0.99}, "net_spin_moment_μB_per_formula_unit": 3.0}}, "ground_state": {"method": "r²SCAN", "program": "dft", "energy_above_hull_meV_per_atom": 0}, "notes_on_the_results": {"notes": ["By their coarse meshes of k-points, the list's energies can be several meV off.", "The magnetic order is undecided, since the lowest states are too close to rank with confidence. One of them has a net moment of 1.0 μB per formula unit, and the values are for another. The pairs that S bridges at over 140° are Ce–S–Ce at 5.52 to 6.16 Å (145 to 152°).", "This is the lowest state found from 14 collinear starts. The list's distances and energies, per Ce, are from rougher runs with fewer k-points, on the structure relaxed from parallel spins. With the two compared states relaxed and with the full k-points, none of them lies lower. The list leaves out further states, from +0.3 up.", "Beside the open 4f shell of trivalent Ce, the gap in r²SCAN usually opens at the 4f levels, and one of this size was typically a third of HSE06's in our tests."]}}